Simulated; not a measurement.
{"material": "amorphous SiO₂/largely crystalline HfO₂ with an oxide layer of 75% Ge and 25% Pm", "family": "dipole layers between amorphous silica and largely crystalline hafnia", "design": {"dopant": "Ge", "codopant": "Pm", "share": 25}, "added_cations_1e14_per_cm2": {"Ge": 5.44, "Pm": 1.81}, "method": "Learned potentials made this structure. NEP89 quenched the two films, and PET-MAD relaxed them, and then, with every mass set to 25 u, melted the middle of the stack at 5000 K, held it at 3200 K for 4.5 ps, cooled it to 1400 K in 9 ps and then to 100 K, and relaxed it. r²SCAN in our DFT code at 500 eV (PAW, Γ point, dipole correction) then relaxed it for up to 12 steps, towards 0.12 eV/Å. Atoms tagged 0 stayed where the potentials put them, and those tagged 2 moved as one body. The undoped stacks' and crystalline oxides' values were calculated beforehand in our DFT code, with the same PAW files. A threshold shift is the vacuum step of a blank, which is the same stack with a layer of HfO₂, less this stack's. The learned potential is poor for open 4f shells, so it melted La in place of Pm, and only the DFT relaxation tells the two apart. There Pm is trivalent, with its 4f electrons held in the core, so their levels are left out of the gap.", "check_against_measurements": "This method missed its check: for six elements, differences between mean shifts were 0.32 V off, where 0.25 was allowed and predicting no change gives 0.44. That supports a large change's direction, and not its size. The other quantities are unchecked. No measured shift was compared for Ge. No measured shift was compared for Pm.", "limits": "There is no silicon channel, gate metal or fixed charge, and the layer was put at the interface by hand. The potentials have no explicit long-range electrostatics. PET-MAD's energies favour large dipoles more than r²SCAN's do, so it probably exaggerates differences between layers. The slab's free faces can set its gap. The melt's height is fixed by an assumed volume for each oxide, which the added thickness mostly repeats.", "note": "This is one small glass. Its step scatters from glass to glass by 0.6 to 1.2 V, depending on the layer, so only the mean of many is a prediction. A state's shares are as our DFT code divides it among the atoms, and another division would give other shares.", "caution": "Some of these results are doubtful; see the notes after them.", "zero_of_the_shifts": "The blank only adds HfO₂ to HfO₂, which should shift nothing, yet its vacuum step lies 0.26 ± 0.05 V from that of the stack with no layer, for an unknown cause. So the zero of these shifts is unsure by about that much, and those from the blank were mostly more negative than the measured ones. This layer's mean shift is negative from the blank and positive from the stack with no layer, so the calculation doesn't show which way it moves a threshold.", "threshold_shift_of_all_cells_V": {"mean": -0.128, "standard_error": 0.075, "cells": 126, "mean_from_the_stack_with_no_layer": 0.147}, "r2SCAN": {"vacuum_step_hafnia_less_silica_eV": -1.138, "slab_gap_eV": 4.137, "highest_filled_state_shares": {"O": 0.96, "Si": 0.0, "Hf": 0.04, "Ge": 0.0, "Pm": 0.0}, "lowest_empty_state_shares": {"O": 0.59, "Si": 0.03, "Hf": 0.09, "Ge": 0.27, "Pm": 0.02}, "threshold_shift_V": -0.724, "largest_force_left_eV_per_angstrom": 0.036, "dopants": {"Ge": {"effective_coordination_number": 4.09, "oxygen_bond_angstrom": 1.766, "share_of_its_oxygens_on_Si": 0.43, "share_of_its_oxygens_on_Hf": 0.38}, "Pm": {"effective_coordination_number": 6.5, "oxygen_bond_angstrom": 2.433, "share_of_its_oxygens_on_Si": 0.25, "share_of_its_oxygens_on_Hf": 0.67}}, "Si_O_Si_bridges": 42, "oxygens_on_one_Si": 12, "O_O_bonds": 0}, "structure_from_the_learned_potentials": {"cell_angstrom": [10.5, 10.5, 29.0], "elements": "O O O O Si O Si O O O O O Si O O Si Si Si O Si Si O O O Si O Si O O Si O O O Si O O O O O Si Si O O Si O O O O O Si Si O O O O O O Si Si O Si O O O Si Si O O Si O O Si O Hf Hf O O O O O O O O O O O O Hf O O Hf Hf O O O Hf Hf O O Hf O Hf Hf O Hf Hf Hf Hf O O Hf O Hf O O O O O O O O O O Hf O O O O Hf Hf Hf Hf O O O O Hf O Hf O O Hf O O O O Ge O O O Pm O O O Ge Ge O O O O Ge Pm O O Ge Ge O", "tags": "01001111001000010100011011110001001000001110110010001011111100011010110121211222221112211222122211121112112111222212111121112122211212222221211111111111111111111111111", "positions_angstrom": [[7.958, 3.794, 7.592], [6.294, 8.797, 9.978], [5.118, 6.359, 5.292], [9.864, 5.05, 6.041], [2.977, 9.549, 9.563], [0.819, 2.742, 9.692], [3.248, 4.366, 11.021], [5.424, 6.84, 11.323], [9.252, 0.925, 7.743], [0.346, 1.408, 5.61], [4.728, 4.034, 11.614], [6.62, 9.999, 7.606], [1.799, 3.466, 8.554], [5.679, 4.941, 7.38], [5.818, 0.955, 5.432], [3.842, 7.218, 11.594], [1.825, 1.175, 6.288], [6.79, 7.52, 10.821], [1.164, 7.209, 6.498], [4.845, 2.131, 5.983], [5.746, 4.946, 5.748], [6.414, 3.742, 9.647], [6.188, 1.911, 11.491], [1.703, 10.051, 6.293], [0.983, 1.243, 10.351], [3.63, 7.395, 13.176], [8.734, 4.425, 12.987], [7.444, 4.158, 12.03], [5.318, 7.782, 7.621], [0.31, 5.913, 7.072], [3.46, 8.271, 5.947], [0.895, 1.452, 11.942], [8.858, 8.914, 8.772], [5.643, 9.071, 8.554], [3.315, 8.525, 10.782], [2.117, 8.838, 8.372], [7.311, 4.863, 5.283], [4.976, 3.59, 5.231], [1.847, 2.175, 7.576], [2.095, 8.552, 6.773], [9.164, 7.415, 9.303], [6.242, 4.136, 16.116], [7.875, 0.479, 10.167], [9.296, 1.217, 6.113], [3.01, 5.96, 11.012], [3.1, 3.849, 9.465], [4.357, 10.012, 8.872], [9.771, 6.56, 8.098], [7.762, 6.698, 9.788], [6.4, 3.652, 8.064], [5.002, 7.804, 6.021], [8.697, 2.614, 5.537], [10.141, 7.505, 10.617], [8.28, 0.032, 5.564], [10.376, 0.181, 9.905], [8.539, 1.351, 12.701], [2.162, 3.744, 12.045], [9.015, 0.007, 9.08], [7.349, 0.804, 11.67], [8.558, 7.216, 15.163], [6.719, 10.214, 5.968], [3.318, 1.574, 5.71], [5.481, 2.404, 7.493], [1.466, 2.516, 14.248], [1.0, 2.846, 12.727], [8.514, 4.124, 6.095], [2.365, 0.454, 10.056], [6.064, 8.851, 5.344], [6.198, 3.492, 11.211], [6.761, 10.253, 12.82], [1.253, 4.799, 7.805], [3.528, 9.486, 16.707], [6.29, 2.446, 21.945], [6.176, 7.634, 18.537], [7.754, 2.444, 23.338], [0.97, 0.918, 16.345], [0.444, 8.065, 16.22], [1.037, 5.947, 21.948], [1.037, 9.451, 21.945], [1.04, 2.45, 21.955], [9.012, 9.46, 21.747], [3.801, 7.7, 23.704], [9.188, 2.219, 15.323], [3.497, 5.261, 15.174], [5.666, 7.041, 15.199], [6.607, 4.192, 23.767], [3.764, 9.461, 21.748], [0.906, 0.734, 18.381], [4.839, 2.712, 17.968], [3.799, 4.198, 23.715], [5.177, 7.695, 22.238], [7.759, 5.943, 23.337], [10.104, 5.921, 18.097], [1.362, 7.699, 23.757], [9.015, 2.447, 21.756], [5.171, 0.697, 22.237], [6.122, 4.252, 18.36], [4.865, 0.66, 19.951], [4.07, 0.412, 16.245], [10.421, 0.7, 22.24], [2.408, 4.226, 19.9], [7.198, 5.996, 15.676], [3.501, 9.485, 19.686], [6.612, 7.694, 23.763], [3.433, 5.987, 19.626], [3.591, 2.448, 19.634], [7.759, 9.448, 23.334], [0.954, 4.243, 18.41], [7.679, 0.759, 19.529], [10.13, 0.758, 20.133], [2.509, 5.947, 23.334], [6.286, 9.446, 21.948], [2.508, 2.448, 23.342], [9.047, 4.198, 23.711], [7.602, 7.582, 19.939], [1.355, 0.696, 23.766], [10.16, 4.238, 20.102], [2.11, 5.95, 18.039], [10.235, 9.517, 18.302], [7.634, 4.219, 19.702], [9.046, 0.696, 23.712], [4.682, 9.04, 17.895], [4.943, 4.149, 20.094], [8.842, 5.941, 19.647], [6.604, 0.697, 23.763], [7.381, 9.156, 17.992], [3.797, 0.7, 23.711], [1.358, 4.2, 23.769], [10.424, 7.699, 22.235], [8.798, 2.426, 19.614], [8.733, 9.469, 19.606], [10.423, 4.196, 22.243], [7.368, 6.058, 17.718], [9.014, 5.949, 21.751], [9.051, 7.7, 23.704], [3.766, 5.944, 21.751], [2.508, 9.451, 23.332], [3.764, 2.452, 21.756], [5.171, 4.193, 22.242], [0.98, 3.901, 16.338], [6.288, 5.942, 21.952], [0.814, 7.644, 18.19], [4.896, 7.761, 20.128], [4.911, 5.942, 18.208], [9.344, 5.881, 12.783], [2.278, 2.524, 18.076], [9.43, 7.499, 12.22], [10.209, 2.458, 18.208], [8.751, 9.957, 15.187], [7.601, 2.718, 17.611], [3.375, 3.152, 15.932], [7.743, 7.955, 12.052], [10.039, 3.522, 12.791], [8.099, 4.399, 14.538], [7.847, 0.459, 14.093], [7.63, 2.955, 15.798], [6.79, 1.49, 15.157], [10.147, 7.641, 20.027], [2.288, 9.545, 17.808], [2.35, 7.786, 19.718], [0.368, 2.388, 15.703], [6.159, 0.627, 17.668], [3.281, 8.246, 15.724], [10.286, 8.48, 13.362], [3.943, 6.884, 14.825], [9.752, 8.472, 15.07], [2.349, 0.671, 19.84]]}, "structure_after_r2SCAN": {"cell_angstrom": [10.5, 10.5, 29.0], "elements": "O O O O Si O Si O O O O O Si O O Si Si Si O Si Si O O O Si O Si O O Si O O O Si O O O O O Si Si O O Si O O O O O Si Si O O O O O O Si Si O Si O O O Si Si O O Si O O Si O Hf Hf O O O O O O O O O O O O Hf O O Hf Hf O O O Hf Hf O O Hf O Hf Hf O Hf Hf Hf Hf O O Hf O Hf O O O O O O O O O O Hf O O O O Hf Hf Hf Hf O O O O Hf O Hf O O Hf O O O O Ge O O O Pm O O O Ge Ge O O O O Ge Pm O O Ge Ge O", "tags": "01001111001000010100011011110001001000001110110010001011111100011010110121211222221112211222122211121112112111222212111121112122211212222221211111111111111111111111111", "positions_angstrom": [[7.958, 3.794, 7.592], [6.29, 8.8, 9.976], [5.118, 6.359, 5.292], [9.864, 5.05, 6.041], [2.974, 9.56, 9.556], [0.805, 2.75, 9.676], [3.249, 4.403, 10.969], [5.429, 6.86, 11.347], [9.252, 0.925, 7.743], [0.346, 1.408, 5.61], [4.707, 4.064, 11.602], [6.62, 9.999, 7.606], [1.799, 3.466, 8.554], [5.679, 4.941, 7.38], [5.818, 0.955, 5.432], [3.839, 7.233, 11.564], [1.825, 1.175, 6.288], [6.791, 7.53, 10.822], [1.164, 7.209, 6.498], [4.845, 2.131, 5.983], [5.746, 4.946, 5.748], [6.396, 3.77, 9.636], [6.154, 1.939, 11.459], [1.703, 10.051, 6.293], [0.975, 1.252, 10.34], [3.553, 7.359, 13.13], [8.731, 4.484, 12.911], [7.42, 4.213, 11.984], [5.318, 7.782, 7.621], [0.31, 5.913, 7.072], [3.46, 8.271, 5.947], [0.933, 1.485, 11.927], [8.858, 8.914, 8.772], [5.643, 9.071, 8.554], [3.32, 8.556, 10.781], [2.117, 8.838, 8.372], [7.311, 4.863, 5.283], [4.976, 3.59, 5.231], [1.847, 2.175, 7.576], [2.095, 8.552, 6.773], [9.161, 7.416, 9.295], [6.18, 4.267, 15.963], [7.835, 0.492, 10.127], [9.296, 1.217, 6.113], [3.042, 5.996, 10.895], [3.116, 3.832, 9.436], [4.357, 10.012, 8.872], [9.771, 6.56, 8.098], [7.761, 6.705, 9.788], [6.4, 3.652, 8.064], [5.002, 7.804, 6.021], [8.697, 2.614, 5.537], [10.161, 7.522, 10.577], [8.28, 0.032, 5.564], [10.346, 0.201, 9.928], [8.498, 1.402, 12.638], [2.12, 3.833, 11.969], [9.0, 0.009, 9.079], [7.312, 0.827, 11.628], [8.525, 7.337, 15.02], [6.719, 10.214, 5.968], [3.318, 1.574, 5.71], [5.481, 2.404, 7.493], [1.446, 2.631, 14.184], [0.987, 2.912, 12.658], [8.514, 4.124, 6.095], [2.348, 0.465, 10.019], [6.064, 8.851, 5.344], [6.175, 3.519, 11.195], [6.737, 10.28, 12.782], [1.253, 4.799, 7.805], [3.428, 9.684, 16.539], [6.149, 2.621, 21.754], [6.063, 7.822, 18.335], [7.614, 2.618, 23.147], [0.868, 1.04, 16.196], [0.434, 8.192, 16.078], [0.896, 6.121, 21.757], [0.896, 9.625, 21.754], [0.899, 2.624, 21.764], [8.872, 9.634, 21.556], [3.66, 7.875, 23.513], [9.09, 2.328, 15.209], [3.456, 5.344, 15.19], [5.604, 7.176, 15.157], [6.466, 4.366, 23.576], [3.623, 9.635, 21.558], [0.783, 0.882, 18.222], [4.71, 2.881, 17.78], [3.658, 4.373, 23.524], [5.036, 7.869, 22.047], [7.618, 6.118, 23.146], [9.985, 6.086, 17.919], [1.221, 7.874, 23.566], [8.874, 2.622, 21.565], [5.03, 0.871, 22.046], [5.992, 4.426, 18.185], [4.75, 0.838, 19.731], [3.949, 0.637, 16.111], [10.28, 0.874, 22.049], [2.281, 4.387, 19.719], [7.159, 6.12, 15.531], [3.382, 9.654, 19.503], [6.471, 7.869, 23.572], [3.319, 6.155, 19.441], [3.461, 2.617, 19.453], [7.618, 9.623, 23.143], [0.825, 4.421, 18.244], [7.538, 0.93, 19.38], [9.991, 0.926, 19.938], [2.368, 6.121, 23.143], [6.146, 9.62, 21.757], [2.367, 2.622, 23.151], [8.906, 4.373, 23.52], [7.471, 7.762, 19.745], [1.214, 0.871, 23.575], [10.023, 4.406, 19.911], [1.996, 6.115, 17.882], [10.114, 9.667, 18.13], [7.5, 4.389, 19.525], [8.905, 0.87, 23.521], [4.587, 9.262, 17.719], [4.81, 4.32, 19.903], [8.704, 6.113, 19.459], [6.463, 0.871, 23.572], [7.243, 9.37, 17.814], [3.656, 0.874, 23.52], [1.218, 4.375, 23.578], [10.283, 7.874, 22.044], [8.664, 2.594, 19.421], [8.594, 9.646, 19.415], [10.282, 4.37, 22.052], [7.273, 6.22, 17.565], [8.873, 6.124, 21.56], [8.91, 7.875, 23.513], [3.626, 6.119, 21.56], [2.367, 9.626, 23.141], [3.623, 2.626, 21.565], [5.03, 4.367, 22.051], [0.872, 4.051, 16.182], [6.147, 6.117, 21.761], [0.705, 7.798, 18.046], [4.777, 7.946, 19.927], [4.802, 6.12, 18.036], [9.399, 5.91, 12.698], [2.156, 2.681, 17.9], [9.447, 7.541, 12.173], [10.092, 2.619, 18.019], [8.764, 10.073, 15.101], [7.469, 2.817, 17.49], [3.211, 3.203, 15.863], [7.752, 7.974, 12.038], [10.004, 3.537, 12.694], [8.079, 4.501, 14.446], [7.798, 0.541, 14.044], [7.53, 3.057, 15.683], [6.714, 1.553, 15.092], [10.014, 7.8, 19.851], [2.189, 9.728, 17.641], [2.23, 7.962, 19.55], [0.262, 2.522, 15.59], [5.998, 0.815, 17.603], [3.233, 8.415, 15.582], [10.297, 8.574, 13.264], [3.878, 6.96, 14.806], [9.727, 8.588, 14.95], [2.223, 0.84, 19.681]]}, "notes_on_the_results": {"known_limit": "Where our DFT code holds a lanthanide's 4f shell in the core, it uses pslibrary's PAW files with an added f projector. That projector was set by agreement with VASP, so a repeat in VASP isn't wholly independent. "}, "run_times": ["melt and quench of 2 cells with the learned potential PET-MAD, 64 runs (167 atoms): 2,065 to 4,726 s each on 4 vCPUs (AMD EPYC, Intel Xeon).", "r²SCAN relaxation in our DFT code, 127 runs (167 atoms): 105 to 1,175 s each on 16 vCPUs (AMD EPYC, Intel Xeon).", "HSE06 single point in our DFT code, 4 runs (167 atoms): 451 to 855 s each on 16 vCPUs (AMD EPYC)."]}